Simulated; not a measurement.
{"formula": "K2LiAlH6", "space_group": "R-3m", "property": "Seebeck coefficient against doping and temperature", "of": {"carriers": "electrons"}, "method": {"name": "Boltzmann equation at a constant relaxation time, on HSE06's bands with spin–orbit coupling, as our own script fitted them to its levels and r²SCAN's", "program": "The DFT code and BoltzTraP2 26.3.1", "known_error": "In our only tests with gaps over 1 eV in r²SCAN, on three oxides and TiCoSb, whose gaps reach 2.2 eV, it fell short of all 14 measured coefficients, typically by a third. Our checks add no k-points between the lines that a note describes, so a value can occasionally be off by several times what they show, above all where many bands cross near an edge, as in a supercell."}, "notes": ["Each mass is that of one parabolic band with as many electrons and the same conductivity or Seebeck coefficient.", "The values without an axis are for grains of all orientations side by side.", "While one sign of carrier conducts, the coefficient depends on how the relaxation time changes with energy, and not on its length. The second set of values has scattering in proportion to the density of states, which in doped crystals missed measurements by more, nearly always falling short, and sometimes had the wrong sign.", "The highest power factor is sought among the dopings of 10¹⁷ to 10²¹ per cm³ that give the coefficient the carriers' own sign, and leave the Fermi level within 0.5 eV of the gap.", "Doping only moves the Fermi level in the static crystal's bands, which is crude at 10²¹ per cm³. Phonon drag and polarons are left out, and whether the crystal can be so doped or so heated isn't calculated.", "The remaining notes are on the crystal's structure and ground state.", "The gap in r²SCAN is typically 20 to 30% too narrow, by our tests."], "caution": "Some of these results are doubtful; see the notes after them.", "values": {"net_doping_per_cm3": [1e+18, 1e+19, 1e+20, 1e+21], "seebeck_coefficient_microvolt_per_K": {"300 K": [-389, -200, -62, null], "600 K": [-479, -284, -114, null], "900 K": [-533, -336, -154, null]}, "seebeck_coefficient_with_scattering_by_density_of_states_microvolt_per_K": {"300 K": [-344, -159, -38, null], "600 K": [-431, -237, -75, null], "900 K": [-481, -285, -108, null]}, "seebeck_coefficient_by_axis_microvolt_per_K": {"a": {"300 K": [-390, -200, -63, null], "600 K": [-481, -286, -117, null], "900 K": [-536, -340, -159, null]}, "c": {"300 K": [-387, -198, -59, null], "600 K": [-474, -279, -106, null], "900 K": [-522, -325, -140, null]}}, "conductivity_over_relaxation_time_1e18_per_ohm_m_s": {"300 K": [0.064, 0.63, 6.0, null], "600 K": [0.061, 0.61, 5.8, null], "900 K": [0.059, 0.59, 5.6, null]}, "conductivity_over_relaxation_time_by_axis_1e18_per_ohm_m_s": {"a": {"300 K": [0.072, 0.71, 6.8, null], "600 K": [0.07, 0.69, 6.7, null], "900 K": [0.068, 0.68, 6.6, null]}, "c": {"300 K": [0.047, 0.47, 4.3, null], "600 K": [0.045, 0.44, 4.1, null], "900 K": [0.042, 0.41, 3.8, null]}}, "fermi_level_above_the_conduction_band_bottom_eV": {"300 K": [-0.05, 0.02, 0.17, null], "600 K": [-0.16, -0.03, 0.15, null], "900 K": [-0.29, -0.1, 0.13, null]}, "conductivity_mass_in_electron_masses": {"300 K": [0.44, 0.45, 0.47, null], "600 K": [0.46, 0.46, 0.48, null], "900 K": [0.48, 0.48, 0.5, null]}, "seebeck_mass_in_electron_masses": {"300 K": [0.44, 0.44, 0.45, null], "600 K": [0.45, 0.45, 0.46, null], "900 K": [0.45, 0.45, 0.46, null]}, "highest_power_factor_over_relaxation_time_1e10_W_per_m_K2_s": {"300 K": 2.8, "600 K": 7.7, "900 K": 14}, "doping_at_that_power_factor_per_cm3": {"300 K": 3e+19, "600 K": 7e+19, "900 K": 1e+20}, "seebeck_coefficient_at_that_power_factor_microvolt_per_K": {"300 K": -134, "600 K": -136, "900 K": -141}, "gap_of_these_bands_eV": 3.7}, "structure": {"cell": {"a": 5.564, "c": 27.142}, "sites": [["K", "6c", 0, 0, 0.127], ["K", "6c", 0, 0, 0.2863], ["Li", "6c", 0, 0, 0.4075], ["Al", "3a", 0, 0, 0], ["Al", "3b", 0, 0, 0.5], ["H", "18h", 0.1445, 0.8555, 0.4608], ["H", "18h", 0.1512, 0.8488, 0.0372]], "relaxed_in": "r²SCAN", "starting_structure": "a calculated one from the Materials Project"}, "ground_state": {"method": "r²SCAN", "program": "dft", "energy_above_hull_meV_per_atom": 0, "magnetic_order": "none"}, "notes_on_the_results": {"notes": ["The bands are r²SCAN's, corrected by a fit to HSE06's own levels at 53 k-points. Near the edges the fit misses a point that is left out of it by about 1 meV, on average.", "The bands have a gap of 3.70 eV, against a gap of 3.26 eV in r²SCAN with spin–orbit coupling.", "Within 0.3 eV of their bottom, the conduction bands have minima at Γ (one valley).", "The sums count the calculated bands' states within 1.2 eV of the band edges, with BoltzTraP2's limit on the Fermi function's argument (fd._FD_XMAX) set to 60. For the second set, our script finds the mean squared velocity at each energy in bins of 0.005 meV, on up to eight randomly shifted k-meshes.", "BoltzTraP2 interpolated the bands from 408 k-points that symmetry leaves distinct, and misses further points near the edges by about 1 meV. The crystal's lattice planes lie up to 9.0 Å apart, so each k-point near a band edge was put on a line of 16 across the zone, at right angles to those planes. As a check, the sums were repeated with lines of half as many, and with a Fourier series that is smoother from one line to the next, each time with other random shifts. That changes the given tables of Seebeck coefficients and conductivities by 1% or less, with a coefficient's size taken as at least 86 μV/K and at most 500.", "A null Seebeck coefficient at one doping is where the Fermi level would lie over 0.5 eV beyond the gap, which wasn't calculated."]}, "run_times": {"this_property": ["r²SCAN+SOC single point with band energies, 5 runs (20 atoms, 32 k-points): from 5 s (bands at 8 k-points) to 30 s (bands at 119 k-points) on 16 vCPUs (Intel Xeon), summing to 61 s.", "Gaussian-process model of a hybrid's correction to the bands, 3 runs: 1 s each on 4 vCPUs (AMD EPYC), summing to 3 s.", "HSE06+SOC single point with band energies, 2 runs (20 atoms, 25 k-points, light settings): 1.7 min (bands at 20 k-points) and 2.1 min (bands at 28 k-points) on 16 vCPUs (Intel Xeon).", "r²SCAN+SOC single point with band energies, 2 runs (20 atoms, 32 k-points, bands at 143 k-points): 39 to 45 s each on 16 vCPUs (Intel Xeon).", "BoltzTraP2, band interpolation and Boltzmann transport, 3 runs (20 atoms, 6 bands): from 11 s (268 irreducible k-points) to 12 s (408 irreducible k-points) on 4 vCPUs (AMD EPYC), summing to 34 s.", "BoltzTraP2, band interpolation and search for valleys (20 atoms, 6 bands, 128 irreducible k-points): 3 s on 4 vCPUs (AMD EPYC).", "Together these used 1.7 vCPU-hours."]}}